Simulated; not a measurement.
{"formula": "Eu(OH)2Cl", "space_group": "P2_1/m", "property": "Bader charges", "method": {"name": "r²SCAN, with Bader's analysis of the density", "program": "our DFT code", "known_error": "In our tests on over 100 crystals, our DFT code's and VASP's mean charges of an element differed by 0.01 e in the median, and by about 0.3 e at most, in perchlorates, where our DFT code's match a calculation with all the electrons."}, "notes": ["A Bader charge is not an oxidation state: in a salt it's usually smaller, and in an alloy it also counts how the atoms share the space.", "Our own script averages the atoms' charges, and gives any maximum of the density on a bond between two like atoms of a non-metal or metalloid to those atoms.", "The remaining notes are on the crystal's structure and ground state.", "r²SCAN puts Eu's filled 4f levels too high, which narrows the gap of a compound of divalent Eu or closes it, and its volume can be 5% too small. It also binds trivalent Eu too weakly, by about 0.6 eV for each Eu atom beyond its usual error, in our test against measurement.", "Beside the open 4f shell of trivalent Ce, Eu or Yb, the gap in r²SCAN usually opens at the 4f levels, and was 4 to 8 times too narrow in our tests on five oxides.", "r²SCAN can choose the wrong magnetic order, or give one to a crystal that really has none."], "caution": "The crystal's structure or ground state is in some doubt; see the notes after the results.", "structure": {"cell": {"a": 6.124, "b": 3.804, "c": 6.797, "beta": 112.51}, "sites": [["Eu", "2e", 0.1898, 0.25, 0.3699], ["O", "2e", 0.0772, 0.25, 0.6672], ["O", "2e", 0.6045, 0.25, 0.4228], ["H", "2e", 0.2001, 0.25, 0.8083], ["H", "2e", 0.6139, 0.25, 0.2841], ["Cl", "2e", 0.7417, 0.25, 0.9363]], "relaxed_in": "r²SCAN", "starting_structure": "a calculated one, made by putting other elements into a structure from the Materials Project or the Crystallography Open Database and relaxing it with the learned potential PET-OMat"}, "values": {"mean_charges_e": {"Eu": 2.16, "O": -1.28, "H": 0.58, "Cl": -0.77}, "mean_basin_volumes_Å3": {"Eu": 15.1, "O": 13.1, "H": 2.4, "Cl": 27.1}}, "ground_state": {"method": "r²SCAN", "program": "our DFT code", "energy_above_hull_meV_per_atom": 0, "magnetic_order": "ferromagnetic", "kind_of_order_is_decided_in_this_method": false}, "notes_on_the_results": {"notes": ["The remaining notes are on the crystal's structure and ground state.", "Its Eu has a moment of about 6 μB, which marks it as trivalent, or nearly so. The real trivalent ion has no moment in its ground state, since its orbital moment, which is left out here, cancels its spin. r²SCAN also puts its one empty majority-spin 4f level at or just above the Fermi level, which closes any real gap or makes it far too narrow.", "The magnetic order is undecided, since the lowest states are too close to rank with confidence.", "The gap depends on the order: in r²SCAN and on the same k-points, another state, with opposed spins and no net moment, has a gap that is 0.16 eV wider."]}, "run_times": {"this_property": ["Our DFT code, r²SCAN single point with Bader charges (12 atoms, 288 k-points, spin-polarised): 34 s on 16 vCPUs (AMD EPYC)."]}}